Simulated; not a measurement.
{"formula": "TlGdS2", "space_group": "R-3m", "property": "phonon spectrum", "method": {"name": "harmonic phonons by finite displacements in r²SCAN+rVV10", "program": "The DFT code for the forces and phonopy 4.13 for the dynamical matrices, with our own scripts for the force constants, their interpolation and the sums", "known_error": "In our tests of r²SCAN on magnetic insulators, mostly with a U, the highest optical frequency at Γ, without any longitudinal shift, was typically 1% from the measured one and at worst 35% (17 crystals), and the entropy, which lacks the spins' part, up to 22% too low (4). Those tests had phonopy's usual interpolation, and not this one, which hasn't been tested against measurement. It's least sure for the softest sound waves, which it can make too stiff or too soft, and so for the displacements, above all in layers, chains or molecules."}, "notes": ["The force constants are from frozen waves at 6 distinct wavevectors, on a superlattice that is at least 8 Å across.", "Its magnetic state has less symmetry than its space group, as has any distortion that comes with it, which can split modes, and where it makes two kinds of one named point, the softer is listed.", "The LO–TO splitting is from Born charges and ε∞ found by perturbation theory with PBEsol, on the crystal as relaxed in PBEsol, so the longitudinal modes and the highest frequency are less sure than the rest.", "The optical frequencies at Γ are without the shift of the longitudinal modes.", "On a superlattice under 10 Å across the displacements may be off by 5% or more, since it has few of the long waves on which they rest.", "The sums over the modes are given whether or not the crystal survives to each temperature, and leave out anharmonicity, thermal expansion and the spins' part.", "An instability between the calculated wavevectors could be missed, as could a weak one to a uniform strain.", "The Debye temperature is that of a Debye spectrum with the same mean frequency, and can lie far from the usual one, which rests on the sound waves.", "Wavevectors q are in the reciprocal axes of the conventional cell.", "The vibrations are calculated without spin–orbit coupling, which can shift them with such heavy atoms.", "The remaining notes are on the crystal's structure and ground state.", "The gap in r²SCAN+rVV10 is typically 20 to 30% too narrow, by our tests.", "With spin–orbit coupling a gap in r²SCAN+rVV10 is usually too narrow, so it needn't be nearer the real one than the gap without.", "r²SCAN+rVV10 can choose the wrong magnetic order, or give one to a crystal that really has none."], "caution": "The crystal's structure or ground state is in some doubt; see the notes after the results.", "structure": {"cell": {"a": 4.039, "c": 22.327}, "sites": [["Tl", "3a", 0, 0, 0], ["Gd", "3b", 0, 0, 0.5], ["S", "6c", 0, 0, 0.2339]], "relaxed_in": "r²SCAN+rVV10", "starting_structure": "a calculated one from the Materials Project"}, "values": {"has_imaginary_modes": false, "highest_frequency_cm-1": 282, "optical_frequencies_at_gamma_cm-1": [45, 45, 74, 176, 176, 208, 213, 213, 269], "highest_longitudinal_frequency_at_gamma_cm-1": 270, "frequencies_at_zone_boundary_cm-1": {"q = (0, 0, 3/2)": [32, 32, 41, 41, 73, 75, 182, 182, 208, 208, 270, 282], "q = (0, 1/2, 1)": [36, 38, 46, 76, 83, 142, 188, 192, 208, 214, 216, 272], "q = (1/2, 0, 1/2)": [38, 38, 56, 77, 84, 140, 181, 197, 200, 222, 233, 265]}, "dispersion_cm-1": {"(ζ, 0, 0)": {"ζ = 0": [0, 0, 0, 45, 48, 74, 176, 208, 213, 213, 267, 269], "ζ = 3/8*": [37, 38, 52, 78, 82, 133, 194, 196, 201, 215, 227, 269], "ζ = 3/4*": [35, 37, 49, 71, 77, 108, 189, 202, 206, 226, 239, 260], "ζ = 9/8*": [33, 35, 50, 54, 68, 81, 182, 200, 208, 211, 264, 269], "ζ = 3/2": [36, 38, 46, 76, 83, 142, 188, 192, 208, 214, 216, 272]}, "(ζ, ζ, 0)": {"ζ = 0": [0, 0, 0, 45, 48, 74, 176, 208, 213, 213, 267, 269], "ζ = 1/6*": [34, 37, 48, 79, 84, 112, 190, 199, 204, 226, 229, 266], "ζ = 1/4*": [36, 43, 50, 74, 105, 129, 193, 198, 208, 215, 232, 253], "ζ = 1/3*": [35, 47, 48, 73, 124, 125, 192, 195, 210, 230, 231, 233], "ζ = 1/2": [36, 38, 46, 76, 83, 142, 188, 192, 208, 214, 216, 272]}, "(0, 0, ζ)": {"ζ = 0": [0, 0, 0, 45, 45, 106, 176, 176, 213, 213, 269, 270], "ζ = 3/8*": [12, 12, 20, 45, 45, 104, 177, 177, 212, 213, 268, 273], "ζ = 3/4*": [22, 22, 40, 44, 44, 97, 179, 179, 211, 211, 269, 277], "ζ = 9/8*": [29, 29, 43, 43, 58, 87, 181, 181, 209, 209, 270, 281], "ζ = 3/2": [32, 32, 41, 41, 73, 75, 182, 182, 208, 208, 270, 282]}}, "density_of_states": {"bin_width_cm-1": 20, "percent_of_modes": [0, 14, 12, 10, 6, 3, 5, 0, 0, 14, 16, 9, 4, 6, 0]}, "mean_frequency_cm-1": 143, "mean_frequency_by_element_cm-1": {"Tl": 44, "Gd": 108, "S": 209}, "debye_temperature_of_the_mean_frequency_K": 273, "widest_gap_cm-1": 34, "branch_groups": [{"branches": 6, "range_cm-1": [0, 142], "kinetic_energy_percent": {"Tl": 50, "Gd": 43}}, {"branches": 6, "range_cm-1": [176, 282], "kinetic_energy_percent": {"S": 93}}], "zero_point_energy_meV_per_atom": 26.5, "vibrational_free_energy_meV_per_atom": {"50 K": 25, "100 K": 18, "200 K": -7, "298 K": -44, "600 K": -200, "1000 K": -466}, "vibrational_entropy_J_per_K_mol_atoms": {"50 K": 7.8, "100 K": 17.2, "200 K": 31.2, "298 K": 40.4, "600 K": 57.4, "1000 K": 70.0}, "isochoric_heat_capacity_J_per_K_mol_atoms": {"50 K": 10.1, "100 K": 17.3, "200 K": 22.4, "298 K": 23.7, "600 K": 24.6, "1000 K": 24.8}, "isochoric_specific_heat_at_298_K_J_per_g_K": 0.223, "mean_on_site_force_constant_N_per_m": {"Tl": 26, "Gd": 131, "S": 86}, "rms_displacement_along_one_axis_at_298_K_Å": {"Tl": 0.146, "Gd": 0.085, "S": 0.092}, "rms_displacement_along_one_axis_at_0_K_Å": {"Tl": 0.045, "Gd": 0.035, "S": 0.053}, "rms_displacement_by_axis_at_298_K_Å": {"Tl": {"c": 0.151, "perpendicular to c": 0.144}, "Gd": {"c": 0.1, "perpendicular to c": 0.076}, "S": {"c": 0.097, "perpendicular to c": 0.09}}}, "ground_state": {"method": "r²SCAN+rVV10", "program": "dft", "energy_above_hull_meV_per_atom": 0, "magnetic_order": "antiferromagnetic"}, "notes_on_the_results": {"notes": ["For the interpolation, each force constant, apart from the dipoles' part, which is summed by Ewald's method, is shared among its pair's periodic images, with weights that fall as the seventh power of their distance, and the shares are then adjusted to meet Born and Huang's conditions of rotational invariance and zero stress. That leaves the modes at the superlattice's own wavevectors as they were calculated.", "The zone's boundary is listed only where a wave doubles the cell. The softest mode there has 100% of its kinetic energy on Tl, and moves the atoms mostly perpendicular to c. Tl moves furthest.", "The forces are those of its calculated antiferromagnetic order at 0 K.", "The dispersion's lines are in the reciprocal axes of the conventional cell, and run from Γ up to the wave that doubles the primitive cell. A point with * is interpolated, which is least sure for the lowest branches, and can make a real mode imaginary, or an imaginary one real. At ζ = 0 the longitudinal modes have their shift for that direction. On a superlattice under 10 Å across, a low mode with * can be off by half or more, as one was in our test of HfVGe. The moments make some equivalent directions unlike. Each line is only one of those, and its indices don't say which.", "The remaining notes are on the crystal's structure and ground state.", "In rougher runs, whose k-points may differ, another magnetic order lies only 0.3 meV per Gd above the one that is given, and has a gap in r²SCAN+rVV10 that is about 0.4 eV wider."]}, "run_times": {"this_property": ["r²SCAN+rVV10 single point, 43 runs (spin-polarised): from 11 s (8 atoms, 128 k-points) to 27 s (16 atoms, 64 k-points) on 16 vCPUs (AMD EPYC), summing to 13 min.", "PBEsol single point (8 atoms, 48 k-points, spin-polarised): 7 s on 4 vCPUs (AMD EPYC).", "PBEsol relaxation (8 atoms, 48 k-points, spin-polarised, 6 steps): 13 s on 4 vCPUs (AMD EPYC).", "PBEsol relaxation (8 atoms, 200 k-points, spin-polarised, 4 steps): 14 s on 16 vCPUs (AMD EPYC).", "PBEsol single point with band energies (8 atoms, 200 k-points, bands at 98 k-points, spin-polarised): 15 s on 16 vCPUs (AMD EPYC).", "PBEsol single point with band energies (8 atoms, 200 k-points, bands at 43 k-points, spin-polarised): 20 s on 4 vCPUs (AMD EPYC).", "PBEsol DFPT permittivity and Born charges with their ground state (8 atoms, 135 k-points, 240-point k-mesh for the field's response in a reduced basis, 1,008-point k-mesh for the sum of the electric susceptibility, spin-polarised): 2.4 min on 16 vCPUs (AMD EPYC).", "phonopy, phonon spectrum and thermal properties from given force constants (4 atoms): 2 s on 4 vCPUs (AMD EPYC).", "phonopy, phonon spectrum and thermal properties from given force constants (4 atoms): 8 s on 1 vCPU (Intel Xeon).", "phonopy, phonon density of states from given force constants (4 atoms): 3 s on 1 vCPU (Intel Xeon).", "phonopy, phonon dispersion from given force constants (4 atoms): 1 s on 1 vCPU (Intel Xeon).", "Together these used 4.4 vCPU-hours."]}}